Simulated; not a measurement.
{"subject": "Diffusion of Ta along the coincidence interface of Cu(111) with N-terminated WC-type TaN(0001)", "series": ["Solutes and the host's own atoms diffusing along the coincidence interface of Cu(111) with N-terminated WC-type TaN(0001), in which the moving element changes", "Diffusion of Ta along interfaces of Cu (fcc), in which the liner or cap changes"], "method": "Plane-wave PAW r²SCAN, at a cutoff of 510 eV, with no spin–orbit coupling, zero-point energy, tunnelling or entropy. The periodic cell has 147 sites and one defect, 8.8 Å from its images. Its size is fixed, as are the atoms at its second interface, 14.0 Å away through the Cu and 9.9 Å on the other side. The perfect crystal's cell has 108 sites, and meshes that are about as dense. A learned potential proposed the defect's forms and the hops between them, some of several atoms at once, from 4.5 Å into the Cu, where heights are negative, to 1.0 Å beyond the interface. The guest wasn't tried on the sites of the TaN or inside that, where it may lie lower. An optimiser of ours then relaxed on r²SCAN's forces the forms that might be lowest, and the forms and saddles of the lowest routes, aiming at 0.03 eV/Å, on 6 k-points and with a Gaussian smearing of 0.25 eV. It passed by those of the host's hops that the potential, corrected by the case's DFT results, put about 0.3 eV or more under their route's top. Hops in which atoms pass from site to site in a ring round the cell were left out. Each relaxed hop was traced from end to end, in steps that move no atom by more than about 1 Å, so a short one may have no points but its ends and its top. No frequencies were calculated. Each energy is a single point on 35 k-points, with a search for lower electronic states, extrapolated from a smearing of 0.15 eV. There the program solves a few k-points and interpolates to the rest, and the search's trials take a coarser mesh. The other methods are such single points on r²SCAN's deciding structures, on 35 k-points, scaled to their own volume of Cu: PBEsol (480 eV, lengths × 0.9964) and RPBE (480 eV, lengths × 1.0269). Lengths, charges and moments are r²SCAN's. A route is a chain of hops that carries Ta on without end, at least partly along the named direction, and its migration barrier is its highest point over that defect's lowest form. A guest and its vacancy or extra atom travel together, within about half the cell's width, so routes on which they part are left out. Each activation energy counts from the lowest state in its own cell, so where the interface binds the mover it can have a higher one than the crystal and still carry more. An activation energy adds the cost of forming that defect from the lowest state of Ta in the same cell, with the host's atoms taken from or given to the perfect crystal.", "known_errors": "In random cases without a gap, a second search, twice as hard and on another potential, changed the easiest direction's value by 0.03 eV on average (2% of the mean value), and by over 0.1 eV in 4 of 32, and the other direction's by 0.02 eV on average (1% of the mean value), and by over 0.1 eV in 3 of 32. In tests, mostly of metals' grain boundaries, a new search in a cell of about twice the area changed the easiest direction's value by 0.15 eV on average (8% of the mean value), and by over 0.1 eV in 7 of 12, and the other direction's by 0.13 eV on average (6% of the mean value), and by over 0.1 eV in 3 of 11. One ordered boundary or interface at 0 K isn't a real one, which is more disordered and has many routes.", "lab_check": "This sort missed its lab check, of activation energies along wires' interfaces. Differences between liners or caps were off by 0.39 eV, or 128% of their measured size. Real liners and caps are often amorphous, and ours are crystals.", "clean_interface": {"method": "r²SCAN", "surface_cells_of_wire_and_partner": [4, 3], "angle_between_their_shortest_lattice_vectors_deg": 30.0, "wire_strain_percent": 0, "partner_principal_strains_percent": [-0.6, -0.6], "wire_thickness_A": 14.0, "partner_thickness_A": 9.9, "wire_atoms_in_a_full_layer": 12, "wire_atoms_added_at_the_interface": 0, "wires_outer_layers": [{"atoms": 12, "spacing_from_the_partners_first_layer_A": 1.65}], "pairs_across_the_interface": {"Cu-N": {"shortest_A": 1.88, "within_2.44_A": {"pairs_per_nm2": 31.6, "mean_A": 2.1}}, "Cu-Ta": {"shortest_A": 2.92, "within_3.62_A": {"pairs_per_nm2": 40.6, "mean_A": 3.34}}}, "work_of_parting_one_layer_within_the_wire_J_m2": 3.32, "found_by": "learned potentials' searches over translations and the number of the wire's atoms, with the lowest forms relaxed in r²SCAN. The orientation and termination were chosen, and the interface was kept sharp."}, "doubts": ["Some of these results are doubtful; see the notes after them."], "in_the_perfect_crystal": [{"defect": "Ta on a site", "searched": {"PET-MAD": {"starts": 5, "forms": 1}, "r²SCAN": {"forms": 1}}, "forms": [{"form": "A", "Ta": {"neighbours_A": {"Cu": [2.59, 2.59, 2.59, 2.59, 2.59, 2.59, 2.59, 2.59, 2.59, 2.59, 2.59, 2.59]}, "next_atom_beyond_those_A": 3.57, "Voronoi_volume_A3": 12.3, "from_the_nearest_Cu_site_A": 0.0, "Bader_charge_e": 1.17, "moment_muB": 0.0}, "over_the_lowest_form_eV": {"r²SCAN": 0.0}}], "lowest_form_over_the_lowest_state_of_Ta_here_eV": {"r²SCAN": 0.0, "PBEsol": 0.0, "RPBE": 0.0}}, {"defect": "Ta in place of Cu, with one Cu vacancy", "searched": {"PET-MAD": {"starts": 20, "forms": 6, "paths": 8}, "r²SCAN": {"forms": 6, "paths": 2}}, "forms": [{"form": "A", "Ta": {"neighbours_A": {"Cu": [2.59, 2.59, 2.59, 2.59, 2.59, 2.59, 2.59, 2.59, 2.6, 2.6, 2.6, 2.6]}, "next_atom_beyond_those_A": 3.57, "Voronoi_volume_A3": 12.3, "from_the_nearest_Cu_site_A": 0.01, "Bader_charge_e": 1.17, "moment_muB": 0.0}, "emptiest_Cu_site_before_it_was_emptied": {"neighbours_A": {"Cu": [2.53, 2.53, 2.53, 2.53, 2.53, 2.53, 2.53, 2.53, 2.53, 2.53, 2.53, 2.53]}, "next_atom_beyond_those_A": 3.58, "Voronoi_volume_A3": 11.4}, "nearest_atom_to_that_site_now_A": 2.48, "Ta_to_that_A": 6.68, "over_the_lowest_form_eV": {"r²SCAN": 0.0}}, {"form": "B", "Ta": {"neighbours_A": {"Cu": [2.55, 2.55, 2.55, 2.55, 2.58, 2.58, 2.64, 2.64, 2.64, 2.64, 2.67]}, "next_atom_beyond_those_A": 3.39, "Voronoi_volume_A3": 13.5, "from_the_nearest_Cu_site_A": 0.16, "Bader_charge_e": 1.19, "moment_muB": 0.0}, "emptiest_Cu_site_before_it_was_emptied": {"neighbours_A": {"Cu": [2.53, 2.53, 2.53, 2.53, 2.53, 2.53, 2.53, 2.53, 2.53, 2.53, 2.53, 2.53]}, "next_atom_beyond_those_A": 3.58, "Voronoi_volume_A3": 11.4}, "nearest_atom_to_that_site_now_A": 2.36, "Ta_to_that_A": 2.36, "over_the_lowest_form_eV": {"r²SCAN": 0.01}}, {"form": "C", "Ta": {"neighbours_A": {"Cu": [2.58, 2.58, 2.58, 2.58, 2.59, 2.59, 2.6, 2.6, 2.6, 2.6, 2.61, 2.62]}, "next_atom_beyond_those_A": 3.55, "Voronoi_volume_A3": 12.3, "from_the_nearest_Cu_site_A": 0.03, "Bader_charge_e": 1.18, "moment_muB": 0.0}, "emptiest_Cu_site_before_it_was_emptied": {"neighbours_A": {"Cu": [2.53, 2.53, 2.53, 2.53, 2.53, 2.53, 2.53, 2.53, 2.53, 2.53, 2.53, 2.53]}, "next_atom_beyond_those_A": 3.58, "Voronoi_volume_A3": 11.4}, "nearest_atom_to_that_site_now_A": 2.41, "Ta_to_that_A": 5.03, "over_the_lowest_form_eV": {"r²SCAN": 0.02}}, {"form": "D", "Ta": {"neighbours_A": {"Cu": [2.58, 2.58, 2.58, 2.59, 2.59, 2.59, 2.59, 2.59, 2.59, 2.59, 2.59, 2.59]}, "next_atom_beyond_those_A": 3.57, "Voronoi_volume_A3": 12.2, "from_the_nearest_Cu_site_A": 0.0, "Bader_charge_e": 1.17, "moment_muB": 0.0}, "emptiest_Cu_site_before_it_was_emptied": {"neighbours_A": {"Cu": [2.53, 2.53, 2.53, 2.53, 2.53, 2.53, 2.53, 2.53, 2.53, 2.53, 2.53, 2.53]}, "next_atom_beyond_those_A": 3.58, "Voronoi_volume_A3": 11.4}, "nearest_atom_to_that_site_now_A": 2.48, "Ta_to_that_A": 3.58, "over_the_lowest_form_eV": {"r²SCAN": 0.06}}], "lowest_form_over_the_lowest_state_of_Ta_here_eV": {"r²SCAN": 1.12, "PBEsol": 1.22, "RPBE": 0.97}, "main_hops": [{"hop": 1, "between_forms": ["B", "B"], "atoms_that_move_A": [["Ta", 2.2]], "Ta_at_the_top": {"neighbours_A": {"Cu": [2.45, 2.45, 2.45, 2.45, 2.75, 2.75, 2.75, 2.75]}, "next_atom_beyond_those_A": 3.27, "Voronoi_volume_A3": 15.1, "Bader_charge_e": 1.21, "moment_muB": 0.0}, "top_over_its_two_ends_eV": {"r²SCAN": [0.76, 0.76]}, "top_over_the_lowest_form_eV": {"r²SCAN": 0.77}}], "lowest_route_in_any_direction": {"hops_in_a_repeat": 5, "repeat_A": 2.53, "highest_hop": 1, "migration_barrier_eV": {"r²SCAN": 0.77, "PBEsol": 0.75, "RPBE": 0.79}}}, {"defect": "Ta as an interstitial, or on a site beside an interstitial Cu atom", "not_calculated": "The learned potential put this defect's forms, and any routes that it found, over 1 eV above another's."}], "structures": {"of": "Ta in place of Cu, with one Cu vacancy, at the interface, relaxed in r²SCAN", "cell_A": [[7.5849, 4.3791, 0.0], [-7.5849, 4.3791, 0.0], [0.0, 0.0, 23.9352]], "interface_at_z_A": 11.97, "symbols": "Ta Ta Ta N N N Ta Ta Ta N N N Ta Ta Ta N N N Cu Cu Cu Cu Cu Cu Cu Cu Cu Cu Cu Cu N N N Ta Ta Ta N N N Ta Ta Ta N N N N N N Ta Ta Ta N N N Ta Ta Ta N N N N N N Ta Ta Ta N N N Ta Ta Ta N N N Cu Cu Cu Cu Cu Cu Cu Cu Cu Cu Cu Cu Cu Cu Cu Cu Cu Cu Cu Cu Cu Cu Cu Cu Cu Cu Cu Cu Cu Cu Cu Cu Cu Cu Cu Cu Cu Cu Cu Cu Cu Cu Cu Cu Cu Cu Cu Cu Cu Cu Cu Cu Cu Cu Cu Cu Cu Cu Cu Cu Cu Cu Cu Cu Cu Cu Cu Cu Cu Cu Ta", "lowest_form_A": [[-1.68, 2.92, 19.83], [3.37, 0.01, 19.83], [0.84, 1.46, 19.83], [1.68, 2.92, 20.98], [1.68, 0.0, 21.09], [-0.84, 1.46, 21.1], [-4.21, 7.3, 19.83], [0.84, 4.39, 19.83], [-1.69, 5.84, 19.83], [-0.84, 7.3, 20.98], [-0.84, 4.38, 21.09], [-3.37, 5.84, 21.1], [0.85, 7.3, 19.83], [5.9, 4.39, 19.83], [3.37, 5.84, 19.83], [4.21, 7.3, 20.98], [4.21, 4.38, 21.09], [1.68, 5.84, 21.1], [1.68, 2.92, 22.86], [2.97, 0.68, 22.65], [0.45, 0.78, 22.65], [-0.9, 2.92, 22.65], [-0.84, 7.3, 22.86], [0.45, 5.06, 22.65], [-2.08, 5.16, 22.65], [-3.43, 7.3, 22.65], [4.21, 7.3, 22.86], [5.5, 5.06, 22.65], [2.98, 5.16, 22.65], [1.63, 7.3, 22.65], [1.74, 2.8, 12.7], [1.71, -0.04, 12.74], [-0.85, 1.44, 12.79], [-1.67, 2.9, 13.99], [3.38, -0.06, 14.1], [0.82, 1.42, 14.02], [1.69, 2.89, 15.5], [1.68, -0.02, 15.52], [-0.84, 1.44, 15.5], [3.37, 2.9, 16.93], [3.37, -0.02, 16.94], [0.84, 1.44, 16.92], [1.68, 2.91, 18.34], [1.68, -0.01, 18.35], [-0.84, 1.45, 18.34], [-0.84, 7.26, 12.83], [-0.85, 4.37, 12.76], [-3.36, 5.77, 12.76], [-4.2, 7.28, 14.04], [0.85, 4.34, 14.0], [-1.67, 5.81, 14.04], [-0.84, 7.28, 15.5], [-0.83, 4.36, 15.5], [-3.37, 5.82, 15.52], [0.84, 7.28, 16.93], [0.84, 4.36, 16.92], [-1.68, 5.82, 16.93], [-0.84, 7.29, 18.34], [-0.84, 4.37, 18.34], [-3.37, 5.83, 18.35], [4.2, 7.28, 12.86], [4.19, 4.36, 12.78], [1.7, 5.82, 12.77], [0.84, 7.26, 14.03], [5.9, 4.35, 13.97], [3.36, 5.8, 14.02], [4.22, 7.27, 15.52], [4.22, 4.36, 15.5], [1.68, 5.81, 15.5], [5.9, 7.28, 16.92], [5.9, 4.36, 16.92], [3.37, 5.82, 16.93], [4.22, 7.29, 18.34], [4.22, 4.37, 18.34], [1.68, 5.83, 18.34], [2.95, 2.24, 0.84], [4.22, 0.08, 0.82], [1.68, 0.07, 0.77], [0.39, 2.26, 0.84], [-0.85, 1.6, 2.9], [-2.12, 3.79, 2.87], [0.4, 3.79, 2.86], [1.67, 1.59, 2.87], [0.42, 0.93, 4.93], [-0.86, 3.13, 4.93], [1.67, 3.13, 4.92], [2.93, 0.93, 4.94], [1.68, 0.27, 7.01], [0.4, 2.46, 6.97], [2.94, 2.46, 6.98], [4.18, 0.27, 7.01], [0.34, 4.0, 8.97], [1.66, 1.8, 9.06], [-2.15, 4.0, 9.04], [1.6, 3.48, 10.88], [-0.83, 1.82, 9.07], [-0.88, 3.32, 11.1], [0.42, 6.62, 0.84], [1.69, 4.47, 0.82], [-0.85, 4.45, 0.77], [-2.14, 6.64, 0.84], [-3.39, 5.98, 2.89], [-4.64, 8.17, 2.87], [-2.12, 8.17, 2.87], [-0.86, 5.97, 2.88], [-2.13, 5.31, 4.93], [-3.38, 7.5, 4.93], [-0.86, 7.5, 4.94], [0.4, 5.32, 4.92], [-0.88, 4.66, 6.96], [-2.13, 6.83, 7.0], [0.4, 6.83, 7.01], [1.66, 4.66, 6.97], [-2.08, 8.38, 9.0], [-0.87, 6.16, 9.06], [-3.43, 6.2, 9.13], [-4.65, 8.39, 8.98], [-0.87, 7.63, 10.99], [0.36, 5.49, 11.23], [-2.18, 5.51, 11.12], [-3.35, 7.9, 11.0], [5.48, 6.62, 0.84], [6.75, 4.46, 0.83], [4.21, 4.45, 0.77], [2.92, 6.64, 0.84], [1.67, 5.98, 2.9], [0.42, 8.16, 2.88], [2.93, 8.17, 2.88], [4.2, 5.97, 2.88], [2.94, 5.32, 4.93], [1.67, 7.5, 4.96], [4.2, 7.5, 4.94], [5.47, 5.32, 4.93], [4.21, 4.65, 6.97], [2.94, 6.84, 7.04], [5.46, 6.84, 7.0], [6.74, 4.66, 6.98], [2.91, 8.4, 9.12], [4.23, 6.13, 9.1], [1.66, 6.15, 9.11], [0.41, 8.39, 9.05], [4.2, 7.63, 11.01], [5.74, 5.48, 11.15], [2.96, 5.55, 11.21], [1.59, 7.63, 11.07], [2.63, 1.29, 11.62]], "top_of_the_easiest_route_A": [[-1.68, 2.92, 19.83], [3.37, 0.01, 19.83], [0.84, 1.46, 19.83], [1.68, 2.92, 20.98], [1.68, 0.0, 21.09], [-0.84, 1.46, 21.1], [-4.21, 7.3, 19.83], [0.84, 4.39, 19.83], [-1.69, 5.84, 19.83], [-0.84, 7.3, 20.98], [-0.84, 4.38, 21.09], [-3.37, 5.84, 21.1], [0.85, 7.3, 19.83], [5.9, 4.39, 19.83], [3.37, 5.84, 19.83], [4.21, 7.3, 20.98], [4.21, 4.38, 21.09], [1.68, 5.84, 21.1], [1.68, 2.92, 22.86], [2.97, 0.68, 22.65], [0.45, 0.78, 22.65], [-0.9, 2.92, 22.65], [-0.84, 7.3, 22.86], [0.45, 5.06, 22.65], [-2.08, 5.16, 22.65], [-3.43, 7.3, 22.65], [4.21, 7.3, 22.86], [5.5, 5.06, 22.65], [2.98, 5.16, 22.65], [1.63, 7.3, 22.65], [1.65, 2.92, 12.86], [1.64, 0.06, 12.8], [-0.85, 1.46, 12.76], [-1.73, 2.93, 14.0], [3.34, 0.03, 14.09], [0.8, 1.49, 14.07], [1.66, 2.93, 15.51], [1.65, 0.01, 15.53], [-0.88, 1.48, 15.5], [3.35, 2.93, 16.92], [3.35, 0.01, 16.94], [0.82, 1.47, 16.93], [1.68, 2.93, 18.34], [1.67, 0.0, 18.35], [-0.86, 1.47, 18.34], [-0.86, 7.32, 12.85], [-0.88, 4.39, 12.77], [-3.45, 5.78, 12.73], [-4.24, 7.31, 13.98], [0.8, 4.39, 14.01], [-1.73, 5.84, 13.99], [-0.87, 7.3, 15.5], [-0.87, 4.38, 15.49], [-3.39, 5.85, 15.5], [0.82, 7.31, 16.93], [0.82, 4.39, 16.92], [-1.7, 5.85, 16.92], [-0.86, 7.3, 18.34], [-0.86, 4.38, 18.34], [-3.38, 5.85, 18.34], [4.12, 7.39, 12.71], [4.22, 4.41, 12.75], [1.66, 5.87, 12.76], [0.82, 7.29, 14.03], [5.87, 4.39, 14.02], [3.33, 5.85, 14.0], [4.19, 7.3, 15.5], [4.18, 4.39, 15.49], [1.66, 5.85, 15.5], [5.88, 7.31, 16.92], [5.88, 4.39, 16.92], [3.35, 5.84, 16.92], [4.2, 7.3, 18.34], [4.2, 4.38, 18.34], [1.68, 5.84, 18.34], [3.02, 2.14, 0.83], [4.29, -0.01, 0.83], [1.75, -0.02, 0.78], [0.46, 2.17, 0.85], [-0.72, 1.41, 2.91], [-1.97, 3.61, 2.86], [0.55, 3.61, 2.88], [1.8, 1.41, 2.89], [0.6, 0.66, 4.98], [-0.64, 2.86, 4.94], [1.87, 2.85, 4.96], [3.14, 0.66, 4.94], [1.94, -0.09, 7.01], [0.67, 2.1, 7.06], [3.19, 2.08, 7.03], [4.5, -0.08, 6.93], [0.73, 3.58, 9.08], [2.02, 1.29, 9.17], [-0.58, 1.38, 9.17], [-1.73, 3.6, 8.97], [1.99, 2.85, 11.02], [0.56, 0.8, 11.2], [-0.42, 3.01, 11.28], [0.49, 6.53, 0.83], [1.77, 4.37, 0.84], [-0.78, 4.36, 0.77], [-2.06, 6.55, 0.85], [-3.25, 5.79, 2.9], [-4.5, 7.97, 2.87], [-1.98, 7.98, 2.89], [-0.71, 5.79, 2.87], [-1.9, 5.05, 4.92], [-3.18, 7.21, 4.95], [-0.65, 7.24, 4.96], [0.63, 5.05, 4.94], [-0.56, 4.31, 6.96], [-1.85, 6.47, 7.02], [0.69, 6.5, 7.02], [1.95, 4.3, 7.01], [-1.84, 7.88, 9.1], [-0.5, 5.76, 9.06], [-3.09, 5.68, 9.11], [-4.34, 7.91, 9.06], [-0.48, 7.2, 11.02], [0.86, 5.16, 11.12], [-1.8, 5.04, 11.12], [-3.22, 7.02, 11.18], [5.55, 6.52, 0.82], [6.82, 4.37, 0.84], [4.28, 4.35, 0.77], [2.99, 6.55, 0.84], [1.82, 5.8, 2.89], [0.55, 7.99, 2.88], [3.08, 7.99, 2.87], [4.34, 5.78, 2.86], [3.14, 5.02, 4.92], [1.88, 7.24, 4.94], [4.42, 7.23, 4.9], [5.67, 5.03, 4.95], [4.47, 4.26, 6.98], [3.21, 6.45, 6.93], [5.74, 6.48, 6.99], [6.99, 4.29, 7.07], [3.35, 7.86, 8.91], [4.54, 5.66, 8.98], [2.04, 5.79, 9.09], [0.8, 7.95, 9.16], [4.89, 7.02, 10.87], [5.74, 4.81, 11.24], [3.3, 5.08, 11.11], [2.81, -0.53, 11.38]]}, "notes_on_the_results": {"doubts": ["For Ta on a site, at the interface: in its lowest form the two sides have sheared by 0.5 Å, which one defect couldn't do to a wide interface, so its energy depends on the cell's coverage.", "For Ta in place of Cu, with one Cu vacancy, at the interface: at its highest point in either direction the two sides have sheared by 0.4 Å, which one defect couldn't do to a wide interface, so that barrier may depend on the cell's width.", "For Ta in place of Cu, with one Cu vacancy, at the interface: its highest hop along [-101] moves 10 atoms at once, by 11.4 Å in all, in a cell only 8.8 Å wide, so its barrier may depend on that width.", "For Ta in place of Cu, with one Cu vacancy, at the interface: its highest hop along [1-21] moves 10 atoms at once, by 11.4 Å in all, in a cell only 8.8 Å wide, so its barrier may depend on that width.", "For Ta as an interstitial, or on a site beside an interstitial Cu atom, at the interface: in this narrow cell its displaced atoms can form a row that closes on its own image, which is no lone defect. Such forms were set aside, with the hops whose proposed paths pass them, though one such form lies 0.11 eV lower in r²SCAN, at the relaxations' settings. ", "For Ta as an interstitial, or on a site beside an interstitial Cu atom, at the interface: in its lowest form the two sides have sheared by 0.4 Å, which one defect couldn't do to a wide interface, so its energy depends on the cell's coverage.", "For Ta as an interstitial, or on a site beside an interstitial Cu atom, at the interface: its highest hop along [-101] moves 16 atoms at once, by 19.5 Å in all, in a cell only 8.8 Å wide, so its barrier may depend on that width.", "For Ta as an interstitial, or on a site beside an interstitial Cu atom, at the interface: its highest hop along [1-21] moves 16 atoms at once, by 19.5 Å in all, in a cell only 8.8 Å wide, so its barrier may depend on that width."]}, "run_times": ["search for forms and paths on the learned potential PET-MAD, 33 runs (107 to 148 atoms): 1 to 6,679 s each on 8 vCPUs (AMD EPYC, AMD EPYC 9755, Intel Xeon).", "search for forms and paths on the learned potential PET-MAD, 4 runs (146 to 148 atoms): 55 to 6,119 s each on 16 vCPUs (AMD EPYC).", "force constants on the learned potential PET-MAD, from which DFT's optimiser starts, 23 runs (146 to 148 atoms): 48 to 236 s each on 8 vCPUs (AMD EPYC, AMD EPYC 9755, Intel Xeon).", "r²SCAN relaxations of forms, paths and saddles in the DFT code, 35 runs (146 to 148 atoms): 15 to 1,349 s each on one H100.", "r²SCAN single point, with a search for lower electronic states, in the DFT code, 12 runs (108 to 148 atoms): 28 to 68 s each on one H100.", "PBEsol stresses of the perfect crystal, for its lattice, in the DFT code (1 atoms): 4 s on 16 vCPUs (AMD EPYC).", "PBEsol single point, with a search for lower electronic states, in the DFT code, 8 runs (108 to 148 atoms): 23 to 36 s each on one H100.", "RPBE stresses of the perfect crystal, for its lattice, in the DFT code (1 atoms): 5 s on 16 vCPUs (AMD EPYC).", "RPBE single point, with a search for lower electronic states, in the DFT code, 8 runs (108 to 148 atoms): 26 to 40 s each on one H100.", "r²SCAN single point, with a search for lower electronic states, in the DFT code, 6 runs (107 to 147 atoms): 434 to 881 s each on 16 vCPUs (AMD EPYC, Intel Xeon, Intel Xeon 6975P-C).", "PBEsol single point, with a search for lower electronic states, in the DFT code, 4 runs (107 to 147 atoms): 462 to 711 s each on 16 vCPUs (AMD EPYC, AMD EPYC 9755, Intel Xeon 6975P-C, Intel Xeon Platinum 8488C).", "RPBE single point, with a search for lower electronic states, in the DFT code, 4 runs (107 to 147 atoms): 491 to 637 s each on 16 vCPUs (AMD EPYC, AMD EPYC 9755, Intel Xeon 6975P-C).", "r²SCAN relaxations of forms, paths and saddles in the DFT code, 8 runs (107 to 108 atoms): 246 to 1,042 s each on 16 vCPUs (AMD EPYC, AMD EPYC 9755, Intel Xeon 6975P-C, Intel Xeon Platinum 8488C)."]}